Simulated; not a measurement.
{"formula": "Sr2MgPt", "space_group": "Cmcm", "property": "relaxed structure and formation energy", "method": {"name": "r²SCAN", "program": "our DFT code", "known_error": "On alloys and other crystals with few anions or none in our tests, it missed measured formation enthalpies by 0.05 eV per atom and volumes by 1.5% on average. Its competing phases and elements may have used any of our builds. Put on one zero, their energies agreed within 0.13 meV per atom in nine of ten, but about one magnetic run in fifty ended in another state."}, "notes": ["A learned potential took the relaxation's first steps, and DFT finished it. No distortion of lower symmetry was looked for, except any that an order of spins or orbitals brings, so the crystal may be unstable against one.", "The values with spin–orbit coupling rest on a further run, with no atom moved. All the others leave it out. In our tests on six compounds, our DFT code and VASP differed by 0.01 eV per atom on average in the coupling's effect on the formation energy.", "The hull is built from a list of measured and predicted phases of these elements, in the same method. Most of those were relaxed by a learned potential and then loosely by DFT, which in a few left the potential's cell as it was.", "In our tests the cohesive energies of 22 transition metals missed by 0.4 eV per atom on average, and a compound carries its elements' errors in proportion.", "The states at the Fermi level are averaged over about 0.1 eV.", "The formation energy is relative to fcc Sr (ferromagnetic in r²SCAN, unlike the real metal; the moments lower that metal by about 8 meV per Sr atom), hcp Mg and fcc Pt.", "Our list of phases has no other structure of this formula, so none was compared."], "values": {"formation_energy_eV_per_atom": -0.518, "energy_above_hull_meV_per_atom": 92, "cohesive_energy_eV_per_atom": 3.26, "band_gap_eV": 0.0, "states_at_fermi_level_per_eV_per_atom": 0.67, "unenhanced_sommerfeld_coefficient_mJ_per_K2_per_mol_of_atoms": 1.58, "density_g_per_cm3": 5.22, "volume_Å3_per_atom": 31.4, "magnetic_order": "none", "formation_energy_with_spin_orbit_eV_per_atom": -0.492, "band_gap_with_spin_orbit_eV": 0.0, "states_at_fermi_level_with_spin_orbit_per_eV_per_atom": 0.65, "dimensions_of_bonding": 3, "is_polar": false, "nearest_neighbours_Å": {"Mg–Pt": 2.64, "Sr–Pt": 3.2}, "neighbours": {"Sr": "3 Pt at 3.20 Å, 6 Sr at 3.49 to 4.10 Å and 5 Mg (2 at 3.66, 1 at 3.82 and 2 at 4.09 Å)", "Mg": "2 Pt at 2.64 Å (102° apart), 10 Sr (4 at 3.66, 2 at 3.82 and 4 at 4.09 Å) and 2 Mg at 4.10 Å", "Pt": "2 Mg at 2.64 Å (102° apart) and 6 Sr at 3.20 Å"}, "lowest_mixture_of_other_formulas": [{"formula": "SrMgPt", "space_group": "P4/nmm", "share_of_atoms": 0.45, "formation_energy_eV_per_atom": -0.798, "structure_is_from": "OQMD"}, {"formula": "Sr6Pt", "space_group": "Pnma", "share_of_atoms": 0.35, "formation_energy_eV_per_atom": -0.349, "structure_is_from": "Alexandria"}, {"formula": "SrMg2Pt", "space_group": "Cmcm", "share_of_atoms": 0.2, "formation_energy_eV_per_atom": -0.644, "structure_is_by_analogy": true}], "energy_above_that_mixture_meV_per_atom": 92}, "structure": {"cell": {"a": 4.097, "b": 12.965, "c": 9.458}, "sites": [["Sr", "8f", 0, 0.139, 0.0654], ["Mg", "4c", 0, 0.4009, 0.25], ["Pt", "4c", 0, 0.772, 0.25]], "relaxed_in": "r²SCAN", "before_relaxation": {"source": "a calculated one from the Open Quantum Materials Database", "space_group": "Cmcm", "cell": {"a": 4.072, "b": 12.962, "c": 9.488}, "sites": [["Sr", "8f", 0, 0.1387, 0.0646], ["Mg", "4c", 0, 0.4036, 0.25], ["Pt", "4c", 0, 0.7713, 0.25]]}}, "notes_on_the_results": {"notes": ["No lower state came from starting with parallel or opposed spins."]}, "run_times": {"relaxation_and_ground_state": ["The learned potential PET-MAD, first guess at the structure, which DFT may not use (8 atoms): 13 s on 4 vCPUs (AMD EPYC).", "Our DFT code, r²SCAN single point, 7 runs (8 atoms): from 10 s (144 k-points, light settings) to 3.3 min (144 k-points, spin-polarised, light settings) on 4 vCPUs (Intel Xeon), summing to 6.1 min.", "Our DFT code, r²SCAN single point, 3 runs (spin-polarised, light settings): from 12 s (8 atoms, 144 k-points) to 38 s (16 atoms, 72 k-points) on 16 vCPUs (Intel Xeon), summing to 74 s.", "Our DFT code, r²SCAN relaxation (8 atoms, 162 k-points, 5 steps): 15 s on 16 vCPUs (Intel Xeon).", "Our DFT code, r²SCAN single point with band energies (8 atoms, 240 k-points, bands at 168 k-points): 7 s on 16 vCPUs (AMD EPYC).", "Our DFT code, r²SCAN single point with density of states (8 atoms, 96 k-points, 768-point k-mesh for the density of states): 5 s on 16 vCPUs (AMD EPYC).", "Our DFT code, r²SCAN+SOC single point with density of states (8 atoms, 96 k-points, 768-point k-mesh for the density of states): 34 s on 16 vCPUs (Intel Xeon).", "Together these used 61 vCPU-minutes."]}}